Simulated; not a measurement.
{"formula": "K2CuIn3Se6", "space_group": "C2/c", "property": "relaxed structure and ground state", "method": {"name": "vdW-DF2", "program": "VASP 6.6.1", "in_general": "The crystal is relaxed with density functional theory in VASP, a plane-wave PAW code, using vdW-DF2, a nonlocal van der Waals functional, with spin. DFT starts from a learned potential's guess (PET-MAD or PET-OMat) where that lies near the starting structure, and from the starting structure too where the guess goes far. A few collinear magnetic orders are tried wherever a moment survives, and the relaxation keeps the starting symmetry unless such an order lowers it. All this is at 0 K, for perfectly ordered crystals, without zero-point energy, spin–orbit coupling or a Hubbard U. VASP gives the energies, forces and stresses, and our own optimiser moves the atoms and the cell, with the stress corrected for the finite cutoff."}, "structure": {"cell": {"a": 11.958, "b": 11.966, "c": 21.889, "beta": 97.79}, "sites": [["K", "8f", 0.0787, 0.1827, 0.0856], ["K", "8f", 0.1609, 0.4421, 0.4145], ["Cu", "8f", 0.2495, 0.1872, 0.75], ["In", "4e", 0, 0.0605, 0.25], ["In", "4e", 0, 0.5644, 0.25], ["In", "8f", 0.0351, 0.1878, 0.8889], ["In", "8f", 0.2157, 0.4371, 0.611], ["Se", "8f", 0.074, 0.3097, 0.5349], ["Se", "8f", 0.1031, 0.4236, 0.1779], ["Se", "8f", 0.1222, 0.0592, 0.678], ["Se", "8f", 0.1385, 0.2018, 0.322], ["Se", "8f", 0.1585, 0.3161, 0.8217], ["Se", "8f", 0.1813, 0.0654, 0.9652]], "relaxed_in": "vdW-DF2", "starting_structure": "a measured one from the Crystallography Open Database", "before_relaxation": {"space_group": "C2/c", "cell": {"a": 11.445, "b": 11.495, "c": 21.263, "beta": 97.68}, "sites": [["K", "8f", 0.0791, 0.1844, 0.0826], ["K", "8f", 0.1632, 0.4406, 0.4174], ["Cu", "8f", 0.2488, 0.1874, 0.75], ["In", "4e", 0, 0.061, 0.25], ["In", "4e", 0, 0.5635, 0.25], ["In", "8f", 0.0342, 0.1876, 0.8851], ["In", "8f", 0.2164, 0.4371, 0.6147], ["Se", "8f", 0.0756, 0.309, 0.5404], ["Se", "8f", 0.1019, 0.4243, 0.1793], ["Se", "8f", 0.1211, 0.058, 0.6795], ["Se", "8f", 0.137, 0.2011, 0.3208], ["Se", "8f", 0.1568, 0.3178, 0.8204], ["Se", "8f", 0.1812, 0.0665, 0.9599]]}}, "values": {"volume_Å3_per_atom": 32.33, "density_g_per_cm3": 4.11, "formation_energy_eV_per_atom": -0.786, "band_gap_eV": 0.41, "least_direct_gap_eV": 0.41, "magnetic_order": "none"}, "measured": ["Measured at an unlisted temperature: a = 11.445 Å, b = 11.495 Å, c = 21.263 Å and β = 97.68° (Ma et al., Inorganic Chemistry, 2003; COD 4313155). The relaxed volume is 11.9% larger. In the measured cell, the relaxed fractional coordinates put every atom within 0.12 Å of its measured place."], "notes_on_the_results": {"notes": ["Relaxed K₂CuIn₃Se₆: space group C2/c, 48 atoms in the primitive cell, 32.33 Å³ per atom, 4.11 g/cm³", "Neighbours: K1 and K2 have 6 Se at 3.36 to 3.53 Å [distorted KSe₆ trigonal prism]. Cu has 4 Se (2 at 2.55 and 2 at 2.57 Å) [CuSe₄ tetrahedron, angles 104 to 118°]. In1, In2, In3 and In4 have 4 Se at 2.68 to 2.72 Å [InSe₄ tetrahedron, angles 103 to 116°]. Se1 and Se6 have 2 In at 2.68 Å (104° apart) and 2 K at 3.36 to 3.37 Å. Se2, Se3, Se4 and Se5 have 1 Cu at 2.55 to 2.57 Å, 2 In at 2.69 to 2.72 Å and 2 K at 3.50 to 3.53 Å.", "Formation energy: −0.786 eV per atom, from bcc K (space group Im-3m), fcc Cu (space group Fm-3m), tetragonal In (space group I4/mmm) and trigonal Se (space group P3_121).", "Magnetism: no moments survive from a start with parallel spins.", "Band gap (vdW-DF2): 0.41 eV, direct, at Γ."]}, "run_times": {"this_calculation": ["The learned potential PET-MAD, first guess at the structure, which DFT may not use (48 atoms): 8 s on 4 vCPUs (AMD EPYC).", "VASP, vdW-DF2 single point, 3 runs (48 atoms): from 22 min (9 k-points, spin-polarised, light settings) to 43 min (32 k-points) on 32 vCPUs (AMD EPYC), summing to 89 min.", "The learned potential PET-OMat, finite-difference Hessian to precondition DFT's relaxation (48 atoms): 18 s on 4 vCPUs (AMD EPYC).", "VASP, vdW-DF2 relaxation (48 atoms, 9 k-points, 5 steps): 45 min on 32 vCPUs (AMD EPYC).", "VASP, vdW-DF2 single point with band energies (48 atoms, 16 k-points, bands at 56 k-points): 1.8 h on 32 vCPUs (AMD EPYC).", "Together these used 129 vCPU-hours."]}}